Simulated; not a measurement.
{"title": "Ge₂H₆(g) + Cl* → GeH₃* + GeH₃Cl(g), at a surface Sn atom next to Ge on Cl-covered Ge(001)-2×1", "sort": "exchange with a surface group", "process": "epitaxy on Ge from the vapour, or its doping, pretreatment or contamination", "equation": "Ge₂H₆(g) + Cl* → GeH₃* + GeH₃Cl(g)", "surface": "Cl-covered Ge(001)-2×1: rows of dimers, eight to a cell. Each dangling bond bears Cl. The site is the two atoms of one dimer (Sn and Ge), which each bear Cl. The step takes place at the first of those two atoms. In the equation, * marks a group on the surface.", "molecules": ["digermane"], "series": [{"series": "exchange with a surface group, as the reaction changes (crystal: Ge; face: (001)-2×1; cover of the other sites: Cl; at a surface Sn atom next to Ge)", "what_changes": "the reaction", "here": "Ge₂H₆(g) + Cl* → GeH₃* + GeH₃Cl(g)"}, {"series": "exchange with a surface group, as the site's atoms change (reaction: Ge₂H₆(g) + Cl* → GeH₃* + GeH₃Cl(g); crystal: Ge; face: (001)-2×1; cover of the other sites: Cl)", "what_changes": "the site's atoms", "here": "at a surface Sn atom next to Ge"}], "method": {"slab": "The slab has 7 atomic layers, and was built at the bulk's r²SCAN+rVV10 lattice constants. Its lowest two layers are held, as is the underside's ending of H. The top's reconstruction and cover were chosen, and weren't tested against others. For this record DFT relaxed all but the 64 held atoms of the slab's 160 (SnGe₁₁₁H₃₂Cl₁₆), in a periodic cell of 16.00 by 16.00 Å at 90° (2.56 nm²) that is 30 Å high.", "dft": "Plane-wave PAW DFT in our DFT code, with a cutoff of 510 eV (around which the plane waves fade out), the single k-point (0.25, 0.25), Gaussian smearing of 0.02 eV and a dipole correction. Each gas is one molecule in a box, at the same cutoff. Structures were converged on r²SCAN+rVV10's own forces, to 0.03 eV/Å unless a doubt says otherwise, by our optimiser, in which a learned potential only chooses the next point. Each energy is then a single point with a search for lower electronic states, magnetic ones included. The values in HSE06-D3(BJ), rev-vdW-DF2, RPBE and ωB97M-V are such single points on r²SCAN+rVV10's structures, and not those methods' own minima or saddles. RPBE has no dispersion term, so can put a state that dispersion binds, as it does a large adsorbed molecule, far too high.", "search": "Paths were searched with the potential PET-MAD (PET-MAD-S 1.6, learned from r²SCAN without spin), with D3(BJ) added. From 1 choice of reacting atoms it relaxed 144 poses with the bonds half made, tried to climb from 23 of them to saddles, and drove the bonds from 10 other starts, and found 16 paths, repeats included. 3 of the lowest paths were then tried in DFT. The record gives one that runs downhill from the gas if there is one, and otherwise the lowest, preferring those without side reactions. Each saddle has a negative curvature in DFT, and was followed down on both sides. A lower path, or another reaction altogether, may exist. Any barrier between the gas and the path's start wasn't searched for in DFT.", "clusters": "A value “on a cluster” is the slab's in ωB97M-V, plus the named method's less ωB97M-V's on H15ClGe5Sn, which is cut from each structure around the reacting atoms, with H on its 9 cut bonds. A gas is its own cluster. Those runs are our DFT code's, all-electron and scalar-relativistic, with the functionals in x2c-TZVPPall with added diffuse functions, and with no counterpoise correction. CCSD(T) is on restricted Hartree–Fock orbitals, with a frozen core and frozen natural orbitals, in x2c-TZVPPall, and MP2 adds the step to x2c-QZVPPall with diffuse functions, without extrapolating. Whatever the cluster leaves out, such as most of a molecule's binding by dispersion, stays the hybrid's. As a test of the cut, the change from r²SCAN+rVV10 to ωB97M-V in the barrier differs by 0.04 eV between cluster and slab, or 3% of that value.", "zero_point_terms": "They are harmonic, from the vibrations of 13 atoms at and around the reacting bonds, with all the others held. Each is for r²SCAN+rVV10's own states, and needn't suit a method whose value is between others.", "warnings": "The optimiser's points go through the program's interface for dynamics, which can warn of a trajectory's energy whenever the search jumps to an unrelated structure. A real change of electronic state at a given structure shows against its single point, and is then listed as a doubt."}, "known_errors": ["This sort of step hasn't been checked against measurements. Where 17 of our saddles' energies from the gas were set against experiments, mostly for small molecules on silicon and metals, r²SCAN+rVV10 was off by 0.38 eV on average (70% of their mean size), and too low in 16. On the same structures the error was 0.30 eV (55%) in rev-vdW-DF2, 0.28 eV (51%) in RPBE.", "In 94 random steps of this kind, a second search with two to four times the tries found a path more than 0.1 eV lower, or one with no barrier, in 6, where barriers averaged 1.0 eV. Six slower ones hadn't ended, and neither search can find a mechanism that wasn't among its routes.", "On our structures, mostly of non-metals, VASP's single points repeated 133 of r²SCAN+rVV10's barriers to 0.008 eV on average (1% of their mean size), and 159 reaction energies to 0.012 eV (1%). A finer k-mesh moved such values by under 0.01 eV on average (under 1%), and by 0.17 eV at most.", "Energies are electronic ones, extrapolated to no smearing, with no zero-point, thermal or entropy terms and no spin–orbit coupling. They hold for this slab and coverage, and the slab's size wasn't varied for this case."], "doubts": ["Some of these results are doubtful; see the notes after them."], "reacting_bonds": {"site_and_mechanism": "the two bonds swap partners", "bonds_to_form": ["Ge161–Sn11", "Ge162–Cl159"], "bonds_to_break": ["Ge161–Ge162", "Sn11–Cl159"]}, "outcome": "Two saddles were found on the path.", "values": [{"quantity": "barrier", "definition": "The energy of saddle 1 less that of the path's start. It's the path's largest rise from a minimum to a later saddle. In RPBE, another of the path's saddles or minima gives a larger value, which is the one given.", "eV": {"r²SCAN+rVV10": 1.65, "CCSD(T) on a cluster": 1.83, "HSE06-D3(BJ)": 1.71, "rev-vdW-DF2": 1.47, "RPBE": 1.35, "ωB97M-V": 1.88}, "agreement": "The slab's 4 methods with dispersion span 0.41 eV, or 25% of r²SCAN+rVV10's value.", "zero_point_term_to_add_eV": {"r²SCAN+rVV10": -0.09}}, {"quantity": "saddle's energy from the gas", "definition": "The energy of saddle 1 less that of the reactants apart. It's negative where the saddle lies below the gas's level. In RPBE, another of the path's saddles or minima gives a larger value, which is the one given.", "eV": {"r²SCAN+rVV10": 1.32, "CCSD(T) on a cluster": 1.41, "HSE06-D3(BJ)": 1.29, "rev-vdW-DF2": 1.21, "RPBE": 1.98, "ωB97M-V": 1.42}, "agreement": "The slab's 4 methods with dispersion agree on the sign, and span 0.21 eV, or 16% of r²SCAN+rVV10's value. RPBE, without dispersion, has the same sign as r²SCAN+rVV10.", "zero_point_term_to_add_eV": {"r²SCAN+rVV10": -0.05}}, {"quantity": "reverse barrier", "definition": "The energy of saddle 1 less that of the path's end. It's the largest such rise on the way back from the path's end. In RPBE, another of the path's saddles or minima gives a larger value, which is the one given.", "eV": {"r²SCAN+rVV10": 1.79, "CCSD(T) on a cluster": 2.13, "HSE06-D3(BJ)": 1.92, "rev-vdW-DF2": 1.61, "RPBE": 1.29, "ωB97M-V": 2.16}, "agreement": "The slab's 4 methods with dispersion span 0.55 eV, or 31% of r²SCAN+rVV10's value.", "zero_point_term_to_add_eV": {"r²SCAN+rVV10": -0.11}}, {"quantity": "largest rise", "definition": "Each method's own largest rise from one state to a later one, between the reactants and the products, among the states that it calculated. In r²SCAN+rVV10 it's from the path's start to saddle 1.", "eV": {"r²SCAN+rVV10": 1.65, "CCSD(T) on a cluster": 1.83, "HSE06-D3(BJ)": 1.71, "rev-vdW-DF2": 1.47, "RPBE": 1.98, "ωB97M-V": 1.88}, "agreement": "The slab's 4 methods with dispersion span 0.41 eV, or 25% of r²SCAN+rVV10's value.", "zero_point_term_to_add_eV": {"r²SCAN+rVV10": -0.09}}, {"quantity": "adsorption energy", "definition": "The energy of the path's start less that of the reactants apart. It's negative where the gas binds, before it reacts. Only places near the reacting sites were searched.", "eV": {"r²SCAN+rVV10": -0.33, "CCSD(T) on a cluster": -0.42, "HSE06-D3(BJ)": -0.43, "rev-vdW-DF2": -0.26, "RPBE": 0.62, "ωB97M-V": -0.46}, "agreement": "The slab's 4 methods with dispersion agree on the sign, and span 0.20 eV, or 61% of r²SCAN+rVV10's value. RPBE, without dispersion, has the opposite sign to r²SCAN+rVV10.", "zero_point_term_to_add_eV": {"r²SCAN+rVV10": 0.04}}, {"quantity": "reaction energy", "definition": "The energy of the products apart less that of the reactants apart. It's negative where the step releases energy. The surface after was relaxed from this path's end, and may not be in its lowest form.", "eV": {"r²SCAN+rVV10": -0.32, "CCSD(T) on a cluster": -0.43, "HSE06-D3(BJ)": -0.42, "rev-vdW-DF2": -0.35, "RPBE": -0.22, "ωB97M-V": -0.44}, "agreement": "The slab's 4 methods with dispersion agree on the sign, and span 0.12 eV, or 38% of r²SCAN+rVV10's value. RPBE, without dispersion, has the same sign as r²SCAN+rVV10.", "zero_point_term_to_add_eV": {"r²SCAN+rVV10": 0.02}}, {"quantity": "reaction energy before anything leaves", "definition": "The energy of the path's end less that of the reactants apart.", "eV": {"r²SCAN+rVV10": -0.48, "CCSD(T) on a cluster": -0.72, "HSE06-D3(BJ)": -0.63, "rev-vdW-DF2": -0.41, "RPBE": 0.69, "ωB97M-V": -0.74}, "agreement": "The slab's 4 methods with dispersion agree on the sign, and span 0.33 eV, or 69% of r²SCAN+rVV10's value. RPBE, without dispersion, has the opposite sign to r²SCAN+rVV10.", "zero_point_term_to_add_eV": {"r²SCAN+rVV10": 0.06}}, {"quantity": "desorption energy of what leaves", "definition": "The energy of the products apart less that of the path's end. It includes the surface's relaxation afterwards, and no barrier to it was searched for.", "eV": {"r²SCAN+rVV10": 0.15, "CCSD(T) on a cluster": 0.29, "HSE06-D3(BJ)": 0.21, "rev-vdW-DF2": 0.06, "RPBE": -0.91, "ωB97M-V": 0.3}, "agreement": "The slab's 4 methods with dispersion agree on the sign, and span 0.24 eV, or 160% of r²SCAN+rVV10's value. RPBE, without dispersion, has the opposite sign to r²SCAN+rVV10.", "zero_point_term_to_add_eV": {"r²SCAN+rVV10": -0.04}}], "rate_constants": {"about": "log₁₀ of rates in s⁻¹ over one saddle at one site, by harmonic transition-state theory. Each takes its method's energies, and r²SCAN+rVV10's quantum vibrations of the atoms that the zero-point terms cover, with those under 50 cm⁻¹ raised to that. The spread is that of the methods with dispersion. It isn't the whole error, since tunnelling, other paths, anharmonic motion and the other atoms' entropy are left out. None is given where a barrier is too low for the theory, or from a molecule that the method binds by under 3kT. They haven't been checked against measurements, and aren't rates of growth or etching.", "tables": [{"of": "From the gas over saddle 1. It's for a free site and an ideal gas at 1 Torr, and holds while adsorbed molecules mostly desorb again. None is given where they would mostly fill the site. In RPBE another saddle or minimum gives a larger rise, so there the step is probably slower.", "rates": [{"celsius": 300, "log10_per_second": {"r²SCAN+rVV10": -9.3, "CCSD(T) on a cluster": -10.1, "HSE06-D3(BJ)": -9.1, "rev-vdW-DF2": -8.3, "RPBE": -14.1, "ωB97M-V": -10.2}, "spread_in_decades": 1.9}, {"celsius": 400, "log10_per_second": {"r²SCAN+rVV10": -7.5, "CCSD(T) on a cluster": -8.2, "HSE06-D3(BJ)": -7.3, "rev-vdW-DF2": -6.7, "RPBE": -11.6, "ωB97M-V": -8.3}, "spread_in_decades": 1.6}, {"celsius": 500, "log10_per_second": {"r²SCAN+rVV10": -6.1, "CCSD(T) on a cluster": -6.7, "HSE06-D3(BJ)": -5.9, "rev-vdW-DF2": -5.4, "RPBE": -9.7, "ωB97M-V": -6.8}, "spread_in_decades": 1.4}]}, {"of": "From the path's start over saddle 1. The molecule can desorb instead, so this doesn't rank gases by how readily they react. In RPBE another saddle or minimum gives a larger rise, so there the step is probably slower.", "rates": [{"celsius": 300, "log10_per_second": {"r²SCAN+rVV10": -0.1, "CCSD(T) on a cluster": -1.7, "HSE06-D3(BJ)": -0.7, "rev-vdW-DF2": 1.5, "RPBE": null, "ωB97M-V": -2.2}, "spread_in_decades": 3.7}, {"celsius": 400, "log10_per_second": {"r²SCAN+rVV10": 2.0, "CCSD(T) on a cluster": 0.6, "HSE06-D3(BJ)": 1.5, "rev-vdW-DF2": 3.4, "RPBE": null, "ωB97M-V": 0.3}, "spread_in_decades": 3.1}, {"celsius": 500, "log10_per_second": {"r²SCAN+rVV10": 3.6, "CCSD(T) on a cluster": 2.4, "HSE06-D3(BJ)": 3.2, "rev-vdW-DF2": 4.8, "RPBE": null, "ωB97M-V": 2.1}, "spread_in_decades": 2.7}]}, {"of": "Backwards from the path's end over saddle 1. The molecule can desorb instead, so this doesn't rank gases by how readily they react. In RPBE another saddle or minimum gives a larger rise, so there the step is probably slower.", "rates": [{"celsius": 300, "log10_per_second": {"r²SCAN+rVV10": null, "CCSD(T) on a cluster": -4.1, "HSE06-D3(BJ)": -2.2, "rev-vdW-DF2": null, "RPBE": null, "ωB97M-V": -4.4}}, {"celsius": 400, "log10_per_second": {"r²SCAN+rVV10": null, "CCSD(T) on a cluster": -1.4, "HSE06-D3(BJ)": null, "rev-vdW-DF2": null, "RPBE": null, "ωB97M-V": -1.6}}, {"celsius": 500, "log10_per_second": {"r²SCAN+rVV10": null, "CCSD(T) on a cluster": 0.6, "HSE06-D3(BJ)": null, "rev-vdW-DF2": null, "RPBE": null, "ωB97M-V": 0.4}}]}]}, "states": {"about": "All of these are r²SCAN+rVV10's, unless a key names another method. An atom's number is its place in the cell, and a bonded neighbour is any atom within about 1.3 times the sum of the covalent radii, which at a saddle can be a mere contact. Energies count from the surface before the step, with any arriving gas far away. An imaginary wavenumber is from DFT's curvature along a direction that the optimiser's model gave, so its size is a lower limit. Stiff vibrations are the harmonic ones above 1300 cm⁻¹, of the atoms around the reacting bonds alone. Bader's charges are left out where their basins were doubtful, and on a slab with covalent bonds between like atoms, where their signs can mislead. Löwdin's are on another scale, and are too positive by the electrons that their orbitals miss, as their mean shows. A slab's gap and edges are those of the whole thin slab at its k-points, surface states and underside included, so they aren't the material's own. Those points omit Γ, so they can overstate even the slab's gap, and serve only to compare states. Where a molecule has no bound empty level, its LUMO is a state of its box. The dipole is the whole cell's, and is positive where its positive end is on top.", "in_order": [{"state": "the surface before the step", "is": "a minimum", "lengths_Å": {"Sn11–Cl159": 2.33}, "bonded_neighbours_Å": {"Sn11": "Cl159 2.33, Ge23 2.62, Ge27 2.62, Ge12 2.69", "Cl159": "Sn11 2.33"}, "loewdin_charges_e": {"Sn11": 0.58, "Cl159": -0.26, "mean of all atoms": 0.03}, "gap_eV": {"r²SCAN+rVV10": 1.75, "HSE06-D3(BJ)": 2.15}, "band_edges_from_the_vacuum_eV": {"r²SCAN+rVV10": {"highest_filled": -6.61, "lowest_empty": -4.86}, "HSE06-D3(BJ)": {"highest_filled": -6.87, "lowest_empty": -4.72}}, "dipole_e_Å": -2.07}, {"state": "the arriving gas", "is": "a molecule of Ge₂H₆", "lengths_Å": {"Ge161–Ge162": 2.4}, "stiff_vibrations_per_cm": [2136, 2141, 2145, 2146, 2155, 2156], "bonded_neighbours_Å": {"Ge161": "H168 1.52, H167 1.52, H166 1.52, Ge162 2.40", "Ge162": "H164 1.52, H165 1.52, H163 1.52, Ge161 2.40"}, "loewdin_charges_e": {"Ge161": 0.28, "Ge162": 0.28, "mean of all atoms": 0.04}, "homo_lumo_gap_eV": {"r²SCAN+rVV10": 6.99, "HSE06-D3(BJ)": 7.16}}, {"state": "the path's start", "is": "a minimum", "energy_eV": -0.33, "lengths_Å": {"Ge161–Sn11": 4.14, "Ge162–Cl159": 3.52, "Ge161–Ge162": 2.41, "Sn11–Cl159": 2.34}, "stiff_vibrations_per_cm": [2067, 2083, 2140, 2145, 2150, 2158], "bonded_neighbours_Å": {"Sn11": "Cl159 2.34, Ge23 2.62, Ge27 2.62, Ge12 2.72", "Cl159": "Sn11 2.34", "Ge161": "H168 1.52, H166 1.52, H167 1.54, Ge162 2.41", "Ge162": "H164 1.52, H163 1.52, H165 1.53, Ge161 2.41"}, "loewdin_charges_e": {"Sn11": 0.57, "Cl159": -0.26, "Ge161": 0.28, "Ge162": 0.27, "mean of all atoms": 0.03}, "gap_eV": {"r²SCAN+rVV10": 1.74, "HSE06-D3(BJ)": 2.14}, "dipole_e_Å": -1.91}, {"state": "saddle 1", "is": "a saddle", "energy_eV": 1.32, "lengths_Å": {"Ge161–Sn11": 4.08, "Ge162–Cl159": 4.28, "Ge161–Ge162": 2.65, "Sn11–Cl159": 2.33}, "angles_deg": {"Ge162–Ge161–Sn11": 101, "Cl159–Sn11–Ge161": 60, "Ge161–Ge162–Cl159": 56, "Sn11–Cl159–Ge162": 101}, "imaginary_wavenumber_per_cm": 487, "stiff_vibrations_per_cm": [2049, 2082, 2103, 2117, 2142, 2149], "bonded_neighbours_Å": {"Sn11": "Cl159 2.33, Ge23 2.62, Ge27 2.63, Ge12 2.73", "Cl159": "Sn11 2.33", "Ge161": "H168 1.54, H166 1.54, H167 1.55, Ge162 2.65", "Ge162": "H163 1.53, H165 1.53, H164 1.53, Ge161 2.65"}, "loewdin_charges_e": {"Sn11": 0.57, "Cl159": -0.26, "Ge161": 0.03, "Ge162": 0.41, "mean of all atoms": 0.03}, "gap_eV": {"r²SCAN+rVV10": 1.47, "HSE06-D3(BJ)": 1.85}, "dipole_e_Å": -1.92}, {"state": "intermediate 1", "is": "a minimum", "energy_eV": 0.48, "lengths_Å": {"Ge161–Sn11": 2.7, "Ge162–Cl159": 4.41, "Ge161–Ge162": 3.35, "Sn11–Cl159": 2.48}, "other_bonds_since_the_reactants": "Cl157–Ge161 and Ge162–H167 formed, and Ge161–H167 parted"}, {"state": "saddle 2", "is": "a saddle", "energy_eV": 0.81, "lengths_Å": {"Ge161–Sn11": 2.6, "Ge162–Cl159": 2.68, "Ge161–Ge162": 3.19, "Sn11–Cl159": 3.46}, "angles_deg": {"Ge162–Ge161–Sn11": 114, "Cl159–Sn11–Ge161": 65, "Ge161–Ge162–Cl159": 69, "Sn11–Cl159–Ge162": 104}, "imaginary_wavenumber_per_cm": 177, "stiff_vibrations_per_cm": [1724, 2082, 2132, 2179, 2216, 2260], "bonded_neighbours_Å": {"Sn11": "Ge23 2.60, Ge161 2.60, Ge27 2.61, Ge12 2.68", "Cl159": "Ge162 2.68", "Ge161": "H168 1.52, H166 1.52, H167 1.62, Sn11 2.60", "Ge162": "H163 1.50, H165 1.51, H164 1.54, H167 1.83, Cl159 2.68"}, "loewdin_charges_e": {"Sn11": 0.31, "Cl159": -0.48, "Ge161": 0.37, "Ge162": 0.63, "mean of all atoms": 0.03}, "gap_eV": {"r²SCAN+rVV10": 1.74, "HSE06-D3(BJ)": 2.14}, "dipole_e_Å": -1.3, "other_bonds_since_the_reactants": "Ge162–H167 formed"}, {"state": "the path's end", "is": "a minimum", "energy_eV": -0.48, "lengths_Å": {"Ge161–Sn11": 2.6, "Ge162–Cl159": 2.19, "Ge161–Ge162": 4.09, "Sn11–Cl159": 3.6}, "stiff_vibrations_per_cm": [2143, 2170, 2176, 2179, 2203, 2217], "bonded_neighbours_Å": {"Sn11": "Ge161 2.60, Ge27 2.62, Ge23 2.63, Ge12 2.68", "Cl159": "Ge162 2.19", "Ge161": "H168 1.52, H166 1.52, H167 1.52, Sn11 2.60", "Ge162": "H163 1.51, H165 1.51, H164 1.52, Cl159 2.19"}, "loewdin_charges_e": {"Sn11": 0.28, "Cl159": -0.29, "Ge161": 0.27, "Ge162": 0.62, "mean of all atoms": 0.03}, "gap_eV": {"r²SCAN+rVV10": 1.76, "HSE06-D3(BJ)": 2.16}, "dipole_e_Å": -1.39}, {"state": "the surface after the step", "is": "a minimum", "lengths_Å": {"Ge161–Sn11": 2.61}, "stiff_vibrations_per_cm": [2155, 2181, 2190], "bonded_neighbours_Å": {"Sn11": "Ge161 2.61, Ge27 2.63, Ge23 2.63, Ge12 2.69", "Ge161": "H168 1.52, H166 1.52, H167 1.52, Sn11 2.61"}, "loewdin_charges_e": {"Sn11": 0.27, "Ge161": 0.29, "mean of all atoms": 0.03}, "gap_eV": {"r²SCAN+rVV10": 1.75, "HSE06-D3(BJ)": 2.16}, "band_edges_from_the_vacuum_eV": {"r²SCAN+rVV10": {"highest_filled": -6.39, "lowest_empty": -4.64}, "HSE06-D3(BJ)": {"highest_filled": -6.64, "lowest_empty": -4.48}}, "dipole_e_Å": -1.74}, {"state": "the leaving gas", "is": "a molecule of GeH₃Cl", "lengths_Å": {"Ge162–Cl159": 2.15}, "stiff_vibrations_per_cm": [2168, 2183, 2184], "bonded_neighbours_Å": {"Cl159": "Ge162 2.15", "Ge162": "H165 1.52, H164 1.52, H163 1.52, Cl159 2.15"}, "loewdin_charges_e": {"Cl159": -0.29, "Ge162": 0.65, "mean of all atoms": 0.05}, "homo_lumo_gap_eV": {"r²SCAN+rVV10": 6.65, "HSE06-D3(BJ)": 7.32}}]}, "structures": {"about": "Positions in Å of the reacting groups and the atoms that hold them, with the vacuum along +z. The slab is periodic in its plane, so two bonded atoms may be printed a cell apart. The minima and saddles are r²SCAN+rVV10's.", "the path's start": "Sn11 8.71 8.00 15.57; Ge12 11.43 8.00 15.39; Ge23 8.08 5.94 14.08; Ge27 8.08 10.06 14.09; Cl159 7.39 8.00 17.50; Ge161 10.19 9.24 19.24; Ge162 10.18 6.84 19.30; H163 11.47 6.30 19.91; H164 8.99 6.28 20.06; H165 10.09 6.32 17.86; H166 11.48 9.82 19.81; H167 10.09 9.69 17.77; H168 8.99 9.85 19.97", "saddle 1": "Sn11 8.72 8.00 15.59; Ge12 11.44 7.99 15.39; Ge23 8.08 5.96 14.07; Ge27 8.07 10.06 14.10; Cl159 7.42 7.82 17.52; Ge161 10.22 9.27 19.16; Ge162 10.40 6.98 20.48; H163 11.68 6.26 20.06; H164 10.44 7.30 21.97; H165 9.19 6.11 20.16; H166 11.54 9.37 19.95; H167 10.23 7.88 18.48; H168 9.04 9.27 20.14", "saddle 2": "Sn11 8.70 8.03 15.59; Ge12 11.37 8.01 15.38; Ge23 8.07 5.95 14.16; Ge27 8.08 10.03 14.04; Cl159 5.95 6.13 16.50; Ge161 7.86 8.41 18.03; Ge162 6.14 5.98 19.18; H163 6.15 4.51 18.88; H164 6.89 6.26 20.49; H165 4.86 6.78 19.12; H166 8.84 8.92 19.08; H167 7.58 6.88 18.49; H168 6.49 9.06 18.11", "the path's end": "Sn11 8.71 8.05 15.69; Ge12 11.37 8.01 15.34; Ge23 8.09 5.98 14.20; Ge27 8.08 10.02 14.07; Cl159 6.07 6.01 17.03; Ge161 8.52 8.38 18.26; Ge162 5.77 5.48 19.14; H163 5.89 3.97 19.22; H164 6.90 6.19 19.86; H165 4.40 6.03 19.49; H166 9.50 9.49 18.60; H167 8.96 7.06 18.88; H168 7.10 8.74 18.65"}, "notes_on_the_results": {"doubts": ["By intermediate 1, Cl157–Ge161 and Ge162–H167 formed, and Ge161–H167 parted too. The equation doesn't show that, and the energies include it."]}, "run_times": ["relaxations with the learned potential PET-MAD and D3(BJ) (160 atoms): 30 s on 8 vCPUs (AMD EPYC).", "search for the step's paths with the learned potential PET-MAD and D3(BJ) (168 atoms): 5,525 s on 16 vCPUs (Intel Xeon).", "r²SCAN+rVV10 relaxation in our DFT code, with the learned potential PET-MAD choosing the steps, 4 runs (160 to 168 atoms): 158 to 606 s each on 16 vCPUs (AMD EPYC, Intel Xeon).", "r²SCAN+rVV10 single point in our DFT code, with a search for lower electronic states, 9 runs (160 to 168 atoms): 323 to 1,083 s each on 16 vCPUs (AMD EPYC, AMD EPYC 9755, Intel Xeon).", "r²SCAN+rVV10 relaxation of a molecule in our DFT code, with the learned potential PET-MAD choosing the steps, 2 runs (5 to 8 atoms): 18 to 21 s each on 8 vCPUs (AMD EPYC).", "r²SCAN+rVV10 single point of a molecule in our DFT code, with a search for lower electronic states, 2 runs (5 to 8 atoms): 20 to 28 s each on 8 vCPUs (AMD EPYC).", "r²SCAN+rVV10 search for saddles and their ends in our DFT code, with the learned potential PET-MAD choosing the steps (168 atoms): 6,035 s on 16 vCPUs (AMD EPYC).", "rev-vdW-DF2 single point of a molecule in our DFT code, with a search for lower electronic states, 2 runs (5 to 8 atoms): 14 to 17 s each on 8 vCPUs (AMD EPYC).", "RPBE single point of a molecule in our DFT code, with a search for lower electronic states, 2 runs (5 to 8 atoms): 6 to 25 s each on 8 vCPUs (AMD EPYC, Intel Xeon).", "HSE06-D3(BJ) single point of a molecule in our DFT code, with a search for lower electronic states, 2 runs (5 to 8 atoms): 18 to 20 s each on 8 vCPUs (AMD EPYC).", "ωB97M-V single point of a molecule in our DFT code, with a search for lower electronic states, 2 runs (5 to 8 atoms): 39 to 116 s each on 8 vCPUs (AMD EPYC, Intel Xeon).", "rev-vdW-DF2 single point in our DFT code, with a search for lower electronic states (160 atoms): 284 s on 16 vCPUs (AMD EPYC).", "RPBE single point in our DFT code, with a search for lower electronic states (160 atoms): 331 s on 16 vCPUs (Intel Xeon).", "HSE06-D3(BJ) single point in our DFT code, with a search for lower electronic states (160 atoms): 49 s on one H100.", "ωB97M-V single point in our DFT code, with a search for lower electronic states (160 atoms): 145 s on one H100.", "rev-vdW-DF2 single points on 5 structures in our DFT code, with a search for lower electronic states (168 atoms): 2,881 s on 16 vCPUs (Intel Xeon).", "RPBE single points on 5 structures in our DFT code, with a search for lower electronic states (168 atoms): 3,830 s on 16 vCPUs (Intel Xeon).", "HSE06-D3(BJ) single points on 5 structures in our DFT code, with a search for lower electronic states (168 atoms): 224 s on one H100.", "ωB97M-V single points on 5 structures in our DFT code, with a search for lower electronic states (168 atoms): 747 s on one H100.", "r²SCAN+rVV10 force constants by finite differences in our DFT code, 6 runs (160 to 168 atoms): 1,408 to 5,968 s each on 16 vCPUs (AMD EPYC, Intel Xeon).", "r²SCAN+rVV10 force constants by finite differences in our DFT code, 2 runs (5 to 8 atoms): 106 to 161 s each on 8 vCPUs (AMD EPYC, Intel Xeon).", "single points of a molecule or a capped cluster in HSE06-D3(BJ), ωB97M-V, r²SCAN+rVV10, in a triple-zeta basis, in our DFT code, 8 runs (5 to 22 atoms): 7 to 59 s each on 8 vCPUs (AMD EPYC, AMD EPYC 9755, Intel Xeon).", "CCSD(T) of a molecule or a capped cluster in a triple-zeta basis, with MP2 in a quadruple-zeta one, in our DFT code, 2 runs (14 to 17 atoms): 133 to 145 s each on 16 vCPUs (AMD EPYC 9755, Intel Xeon).", "CCSD(T) of a molecule or a capped cluster in a triple-zeta basis, with MP2 in a quadruple-zeta one, in our DFT code, 2 runs (5 to 8 atoms): 8 to 20 s each on 8 vCPUs (AMD EPYC).", "CCSD(T) of a molecule or a capped cluster in a triple-zeta basis, with MP2 in a quadruple-zeta one, in our DFT code, 4 runs (22 atoms): 114 to 235 s each on 32 vCPUs (AMD EPYC, Intel Xeon)."]}